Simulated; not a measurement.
{"formula": "Fe2Pt", "space_group": "C2/m", "property": "magnetocrystalline anisotropy and orbital moments", "method": {"name": "r²SCAN with spin–orbit coupling, in the projected form, by second variation, summed by tetrahedra, without the spins' canting", "program": "dft", "known_error": "On 20 ferromagnetic metals in our tests, given their measured structures and orders, it had the measured easy direction for 16 and the anisotropy constant within a factor of two for 10, but another order can reverse its sign. r²SCAN has no unique form for spins that can tilt. On 60 random magnets with small cells, in the DFT code but with smearing, older PAW data and coarser k-meshes, the spin–orbit part in its multicollinear form, which we trust less, differed from the projected form's by a median of 21%, and had the other sign for 6."}, "notes": ["The anisotropy field is 2K/M, the magnetic hardness is √(K/μ₀M²), and the bound on the energy product is for a coercivity as large as that field.", "With so heavy an element, second variation can be a third off a self-consistent result.", "The anisotropy is for 0 K, and includes the dipolar energy. We haven't tested the orbital moments against measurements.", "An element's sites are numbered as they come in the structure.", "The remaining notes are on the crystal's structure and ground state.", "r²SCAN puts the magnetic metals Cr, Fe and Co too low in energy beside many of their compounds, so one that has been made can seem unstable, most of all where that element is among its competing phases.", "r²SCAN can give a metal moments that are too large, or that the real one lacks, and can choose the wrong order."], "structure": {"cell": {"a": 8.516, "b": 3.638, "c": 5.445, "beta": 107.34}, "sites": [["Fe", "2a", 0, 0, 0], ["Fe", "2c", 0, 0, 0.5], ["Fe", "4i", 0.3348, 0, 0.1696], ["Pt", "4i", 0.3373, 0, 0.6778]], "relaxed_in": "r²SCAN", "starting_structure": "a calculated one from the Alexandria database"}, "values": {"anisotropy_constant_MJ_per_m3": 4.71, "anisotropy_energy_meV_per_magnetic_atom": 0.59, "easy_axis": "[2 0 −3]", "hard_axis": "b", "direction_is_clear_of_the_k_point_error": true, "anisotropy_field_T": 6.4, "magnetic_hardness_parameter": 1.31, "bound_on_the_energy_product_kJ_per_m3": 683, "spin_magnetisation_T": 1.85, "orbital_moments_μB": {"spins along [2 0 −3]": {"Fe1": 0.082, "Fe2": 0.069, "Fe3": 0.077, "Pt": 0.091}, "spins along [0.62 0 1]": {"Fe1": 0.066, "Fe2": 0.075, "Fe3": 0.069, "Pt": 0.095}}}, "ground_state": {"method": "r²SCAN", "program": "dft", "energy_above_hull_meV_per_atom": 43, "magnetic_order": "ferromagnetic"}, "notes_on_the_results": {"notes": ["Spin–orbit coupling is added to the collinear state by second variation. In r²SCAN the spin moments within atomic spheres are Fe1 3.08, Fe2 3.14, Fe3 3.15, Pt 0.39 μB. The magnetic atoms are taken to be those of Fe1, Fe2 and Fe3.", "The easiest direction is [2 0 −3]. Spins along [0.62 0 1] cost 0.59 meV per magnetic atom more, and along b, the hardest, 0.66. The barrier between the first two is K = 4.71 MJ/m³, to within about 0.12 from the k-points and how they are summed.", "In meV per magnetic atom, the energy along [0.62 0 1] less that along [2 0 −3] is made of +0.61 from spin–orbit coupling in second variation with smearing, −0.01 from removing the smearing and −0.01 from the dipolar fields between the atoms (without a sample's shape). Half the change in each element's spin–orbit energy is Fe +0.00, Pt +0.59. That splits what two elements cause together equally between them, and would add up to the first part if second order were exact.", "Orbital moments are means over a site's atoms, projected on orthogonalised (Löwdin) atomic orbitals, in second variation, and positive where parallel to the atom's spin.", "The dipolar part is summed over the spin density of the run without spin–orbit coupling. It leaves out each atom's field on itself, taking an atom to be all the points that lie nearest to it.", "In its projected form, r²SCAN sees the spin density only along the direction that is being tested, so a tilt of the spins away from that direction has no exchange field. Symmetry lets the spins cant when they lie along some of these directions. The projected form leaves out the energy of that canting, which can exceed the whole anisotropy, and reverse its sign.", "The finest k-mesh has 14,580 points. The directions' energies are summed on it by tetrahedra, which have no smearing but converge more slowly with the k-mesh. The density, the spin and orbital moments and the elements' shares have a Gaussian smearing of 0.1 eV. The PAW data and the cutoff, of 627 eV, are the defaults of the DFT code.", "The remaining notes are on the crystal's structure and ground state.", "Another structure of this formula, one from Alexandria in space group I4_1/amd, lies 9 meV per atom below the crystal."]}, "run_times": {"this_property": ["r²SCAN single point (6 atoms, 540 k-points, spin-polarised): 36 s on 4 vCPUs (Intel Xeon).", "NumPy and SciPy, dipolar sum over the spin density: 4 s on 4 vCPUs (Intel Xeon).", "r²SCAN single point with force-theorem magnetic anisotropy, continued from the converged state, 2 runs (6 atoms, 540 k-points, spin-polarised): 7.5 min (4,320-point k-mesh for the non-self-consistent bands) and 19 min (14,580-point k-mesh for the non-self-consistent bands) on 4 vCPUs (Intel Xeon).", "Together these used 1.8 vCPU-hours."]}}